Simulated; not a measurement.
{"conductor": "Ag (fcc)", "space_group": "Fm-3m (225)", "shape": "a free-standing (111) film", "atoms_in_the_bare_cut's_repeat": "Ag3", "cover_on_the_upper_face": "F", "nominal_thickness_nm_at_r²SCAN's_lattice": 0.71, "series": ["The (111) films of Ag (fcc), with F on the upper face", "Covers on the 0.71 nm (111) film of Ag (fcc)"], "about": "The ballistic conductance counts the channels that are open along the current, with the atoms at rest. It's the most that this perfect periodic structure could pass, with ideal contacts, and isn't a resistivity: a real line conducts far less once it's longer than a mean free path, and roughness can scatter its surface's states most.", "method": "Plane-wave PAW DFT in VASP, in r²SCAN, PBEsol and RPBE, at 450 eV, with the datasets F and Ag, about 13 Å of vacuum and no dipole correction. The structure is r²SCAN's, and in PBEsol and RPBE it's scaled evenly to that method's own bulk volume, without being relaxed again. The self-consistent run, which gives the work function, has a Gaussian smearing of 0.06 eV, and k-points that span 96 Å or more. In its fixed potential we took the bands and their slopes at 1434 k-points in r²SCAN, on a mesh that is 4 times as fine near the Fermi level. Our own script then continued each level linearly across its cell of that mesh, found the chemical potential at 300 K, and averaged the number of open channels over the electrons' energies. The bulk's values are calculated likewise, along the same direction. The nominal thickness is that of a layer that holds the conductor's atoms at the bulk's mean volume for an atom. The adsorption energy is over the bare film and half of a molecule of F2, at 0 K and with no zero-point energy, so a negative one binds. 1 fΩ m² is 10⁻¹⁵ Ω m², and one quantum is 77.5 µS.", "structure_found_by": "It's a flat cut through the crystal. It keeps r²SCAN's bulk lattice along its plane, in the shortest repeat. PBEsol relaxed all its atoms, both as cut and from a shaken start with no symmetry. The shaken one ended no lower, to within 4 meV, so r²SCAN then relaxed the other. Longer repeats and other packings weren't searched, so it needn't be the lowest form, and a real film might reconstruct or break up. One F atom in each 2 of those repeats was then set on the upper face at 6 places in turn, and the whole film was shaken and relaxed in PBEsol. Those ended up to 0.04 eV apart, and r²SCAN relaxed the lowest, in any symmetry that it nearly had and that cost it no energy. It did the same for the next that was over 0.02 eV higher, and this is the lower of the two. Other coverages, other orders and starts beneath the face weren't tried. The cover has one atom in every 2 repeats of the bare film, or 6.9 per nm². It's perfectly ordered, so it changes the bands but scatters nothing. Its atoms lie 2.9 Å apart, in rows that are 5.0 Å apart and run at 60° to [10-1] and 30° to [1-21]. r²SCAN's relaxation has 0.1 eV of smearing, and k-points that span 40 Å or more. With those it also tried a start with parallel moments and one with mixed signs. No moment of 0.1 μB stayed that lowers the cell by 3 meV, so the final runs start with no spin.", "tests": "Our sums gave free electrons' exact conductance within 1% in one, two and three dimensions, but they can miscount at a node or a small gap, usually upwards, unless the mesh there is very fine. Several metals' bulk conductances are within about 1% of those that a second code, our DFT code, gave by another method, and CoSi's and CuAl2's within 3%. A finer mesh moved most tested bulks' by at most about 1%. In seven films, of Cu, Ru, Mo, NiAl, MoP, CoSi and NbAs, a cutoff of 600 eV, 5 Å more vacuum, denser k-points or a finer mesh for the bands moved r²SCAN's conductance by at most 1.1%, its excess energy by 0.4% and its work function by 0.03 eV (0.7%). ", "lab_check": "The conductance hasn't been checked against measurements. The work functions missed our check, on 24 clean faces of ten elements, in films of 1.5 nm or more, against Derry, Kern and Worth's recommended values (as arXiv:1902.07811 quotes them). On average r²SCAN's were 0.28 eV (5.9%) off, PBEsol's 0.20 eV (4.2%) and RPBE's 0.41 eV (8.7%), mostly too low, where our mark was 5%. Their changes between faces were 38 to 43% off, against a mark of 35%, though about 89% had the right sign.", "results": {"r²SCAN": {"ballistic_conductance_along": {"[10-1]": {"in_quanta_of_2e2_over_h_per_nm_of_width": 5.38, "per_area_of_the_cross_section_per_fOhm_m2": 0.586, "the_bulk's_per_fOhm_m2": 0.907, "over_the_bulk's": 0.646, "over_the_bare_film's": 0.612, "quanta_with_the_chemical_potential_shifted_by_eV": {"-0.2": 5.4, "-0.1": 5.5, "+0.1": 5.46, "+0.2": 5.56}, "conductivity_over_the_bulk's_if_all_states_had_one_lifetime": 0.49}, "[1-21]": {"in_quanta_of_2e2_over_h_per_nm_of_width": 6.4, "per_area_of_the_cross_section_per_fOhm_m2": 0.698, "the_bulk's_per_fOhm_m2": 0.868, "over_the_bulk's": 0.804, "over_the_bare_film's": 0.766, "quanta_with_the_chemical_potential_shifted_by_eV": {"-0.2": 6.49, "-0.1": 6.62, "+0.1": 6.54, "+0.2": 6.69}, "conductivity_over_the_bulk's_if_all_states_had_one_lifetime": 0.643}}, "density_of_states_at_the_chemical_potential_per_eV_and_atom_of_the_conductor": 0.245, "the_bulk's_density_of_states": 0.258, "mean_of_the_two_faces'_work_functions_eV": 5.62, "adsorption_energy_eV_per_atom": -2.68}, "PBEsol": {"lengths_scaled_by": 0.9872, "ballistic_conductance_along": {"[10-1]": {"in_quanta_of_2e2_over_h_per_nm_of_width": 5.55, "per_area_of_the_cross_section_per_fOhm_m2": 0.612, "the_bulk's_per_fOhm_m2": 0.925, "over_the_bulk's": 0.662, "over_the_bare_film's": 0.62, "quanta_with_the_chemical_potential_shifted_by_eV": {"-0.2": 5.58, "-0.1": 5.58, "+0.1": 5.39, "+0.2": 5.6}, "conductivity_over_the_bulk's_if_all_states_had_one_lifetime": 0.486}, "[1-21]": {"in_quanta_of_2e2_over_h_per_nm_of_width": 6.67, "per_area_of_the_cross_section_per_fOhm_m2": 0.736, "the_bulk's_per_fOhm_m2": 0.886, "over_the_bulk's": 0.831, "over_the_bare_film's": 0.793, "quanta_with_the_chemical_potential_shifted_by_eV": {"-0.2": 6.69, "-0.1": 6.74, "+0.1": 6.37, "+0.2": 6.71}, "conductivity_over_the_bulk's_if_all_states_had_one_lifetime": 0.649}}, "density_of_states_at_the_chemical_potential_per_eV_and_atom_of_the_conductor": 0.261, "the_bulk's_density_of_states": 0.262, "mean_of_the_two_faces'_work_functions_eV": 5.65, "adsorption_energy_eV_per_atom": -2.36}, "RPBE": {"lengths_scaled_by": 1.0253, "ballistic_conductance_along": {"[10-1]": {"in_quanta_of_2e2_over_h_per_nm_of_width": 5.28, "per_area_of_the_cross_section_per_fOhm_m2": 0.561, "the_bulk's_per_fOhm_m2": 0.867, "over_the_bulk's": 0.648, "over_the_bare_film's": 0.619, "quanta_with_the_chemical_potential_shifted_by_eV": {"-0.2": 5.38, "-0.1": 5.35, "+0.1": 5.39, "+0.2": 5.47}, "conductivity_over_the_bulk's_if_all_states_had_one_lifetime": 0.489}, "[1-21]": {"in_quanta_of_2e2_over_h_per_nm_of_width": 6.26, "per_area_of_the_cross_section_per_fOhm_m2": 0.665, "the_bulk's_per_fOhm_m2": 0.829, "over_the_bulk's": 0.802, "over_the_bare_film's": 0.766, "quanta_with_the_chemical_potential_shifted_by_eV": {"-0.2": 6.23, "-0.1": 6.36, "+0.1": 6.46, "+0.2": 6.59}, "conductivity_over_the_bulk's_if_all_states_had_one_lifetime": 0.64}}, "density_of_states_at_the_chemical_potential_per_eV_and_atom_of_the_conductor": 0.275, "the_bulk's_density_of_states": 0.284, "mean_of_the_two_faces'_work_functions_eV": 5.48, "adsorption_energy_eV_per_atom": -2.21}}, "agreement_on_the_conductance_per_area": {"[10-1]": {"range_across_methods_as_percent_of_their_mean": 9, "it_is": "below the bulk's in every method"}, "[1-21]": {"range_across_methods_as_percent_of_their_mean": 10, "it_is": "below the bulk's in every method"}}, "inside_the_film": {"about": "In r²SCAN. The shares of the conductance along [10-1] weigh each state by its projections on the atoms' spheres, which favour d orbitals.", "layers": 3, "spacings_of_the_top_layers_in_the_bulk_and_here_A": [[2.37, 2.321], [2.37, 2.362]], "the_cover": {"atoms_per_nm2": 6.9, "height_over_the_conductor's_highest_atom_A": 1.43, "bonds_within_1.25_times_its_shortest_A": {"Ag": [2.19, 2.29, 2.29]}, "percent_of_the_conductance": 5.3}, "percent_of_the_conductance_by_layer_from_the_top": [["Ag2", 25.7], ["Ag2", 34.2], ["Ag2", 34.8]]}, "structure_in_r²SCAN": {"repeat_A": [[4.3541, 2.5138, 0.0], [-1.4514, 2.5138, 0.0]], "currents'_directions": {"[10-1]": [1.0, 0.0, 0.0], "[1-21]": [0.0, -1.0, 0.0]}, "atoms_A": [["Ag", 2.796, 1.639, 7.469], ["Ag", 1.357, 0.808, 9.84], ["Ag", -0.043, -0.001, 12.108], ["Ag", 4.248, 4.152, 7.454], ["Ag", 2.8, 3.316, 9.806], ["Ag", 1.3, 2.451, 12.18], ["F", 2.936, 1.719, 13.612]]}, "run_times": ["r²SCAN relaxation of a bulk crystal, in VASP (1 atoms): 16 s on 16 vCPUs (Intel Xeon).", "r²SCAN bands of a bulk crystal, in VASP (1 atoms): 154 s on 16 vCPUs (AMD EPYC).", "PBEsol relaxation of a bulk crystal, in VASP, 2 runs (1 atoms): 5 to 8 s each on 16 vCPUs (Intel Xeon).", "PBEsol bands of a bulk crystal, in VASP (1 atoms): 69 s on 16 vCPUs (AMD EPYC).", "RPBE relaxation of a bulk crystal, in VASP, 2 runs (1 atoms): 6 to 12 s each on 16 vCPUs (Intel Xeon).", "RPBE bands of a bulk crystal, in VASP (1 atoms): 113 s on 16 vCPUs (Intel Xeon).", "PBEsol relaxation of a film, in VASP, 10 runs (3 to 7 atoms): 25 to 977 s each on 16 vCPUs (AMD EPYC, Intel Xeon).", "r²SCAN relaxation of a film, in VASP, 3 runs (3 to 7 atoms): 132 to 334 s each on 16 vCPUs (AMD EPYC, Intel Xeon).", "r²SCAN single point of a film, in VASP, 7 runs (3 to 7 atoms): 76 to 314 s each on 16 vCPUs (AMD EPYC, Intel Xeon).", "r²SCAN bands of a film, in VASP, 2 runs (3 to 7 atoms): 415 to 3,745 s each on 16 vCPUs (AMD EPYC).", "r²SCAN single point of a bulk crystal, in VASP (1 atoms): 225 s on 16 vCPUs (Intel Xeon).", "PBEsol bands of a film, in VASP, 2 runs (3 to 7 atoms): 233 to 2,119 s each on 16 vCPUs (AMD EPYC, Intel Xeon).", "PBEsol single point of a bulk crystal, in VASP (1 atoms): 108 s on 16 vCPUs (AMD EPYC).", "RPBE bands of a film, in VASP, 2 runs (3 to 7 atoms): 450 to 4,701 s each on 16 vCPUs (Intel Xeon).", "RPBE single point of a bulk crystal, in VASP (1 atoms): 124 s on 16 vCPUs (AMD EPYC).", "r²SCAN relaxation of a molecule, in VASP, 2 runs (2 atoms): 22 to 31 s each on 16 vCPUs (AMD EPYC).", "r²SCAN single point of a molecule, in VASP (2 atoms): 42 s on 16 vCPUs (AMD EPYC).", "PBEsol single point of a film, in VASP (3 atoms): 116 s on 16 vCPUs (Intel Xeon).", "PBEsol relaxation of a molecule, in VASP, 2 runs (2 atoms): 6 to 47 s each on 16 vCPUs (AMD EPYC).", "PBEsol single point of a molecule, in VASP (2 atoms): 12 s on 16 vCPUs (AMD EPYC).", "RPBE single point of a film, in VASP (3 atoms): 88 s on 16 vCPUs (AMD EPYC).", "RPBE relaxation of a molecule, in VASP, 2 runs (2 atoms): 8 to 17 s each on 16 vCPUs (AMD EPYC).", "RPBE single point of a molecule, in VASP (2 atoms): 12 s on 16 vCPUs (AMD EPYC)."]}